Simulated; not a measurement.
{"formula": "BaGa2Ge2O8", "space_group": "P2_1/c", "property": "doping limits", "method": {"name": "r²SCAN supercells of the charged native defects, at one k-point, corrected for their size, and set against HSE06's band edges", "program": "VASP 6.6.1, with our DFT code for the band edges and the permittivity, and pydefect 0.10.1 for the correction", "known_error": "Where two crystals' limits differed by 0.75 eV or more, the one with the lower value had reached the higher measured carrier density in 26 of 26 p-type pairs, mostly against three oxides, and 36 of 47 n-type ones, and in wide gaps the limits can be too hopeful by 0.7 eV or more."}, "notes": ["The limits are from vacancies of Ba, Ga, Ge and O; the vacancy of a whole GeO₄ ion; interstitial Ba, Ga, Ge and O; the antisites O on Ba, O on Ga, O on Ge, Ba on O, Ga on O, Ga on Ba, Ge on O, Ge on Ba, Ge on Ga and Ga on Ge. Of the sites of O, only three were calculated. Net charges are in brackets, with any spin. With its electrons paired, each is taken at its usual charges, or, if it has none, at growing charges of both signs, up to one that is too great for it, and beyond 4 only as far as its ions' full charges lead. Unpaired electrons are tried where one of those states has a level for them. A listed state needn't be the defect's stable one anywhere in the gap, and at a high charge may include carriers that the host traps beside it. No molecular ion was calculated as an interstitial. The supercell has 104 atoms, and its images lie 12.8 Å apart. There, at one mean-value k-point, away from Γ, VASP relaxed 190 defect structures with PBEsol, and then, with r²SCAN, each defect's best at each charge that it held. A relaxation stops, often at its first step in the second functional, once it is predicted to gain under 4 meV more in the first or 8 meV in the second, and that gain is counted. One that runs out of steps may have up to 50 meV left. The size correction (after Kumagai and Oba) uses a static permittivity of 7.1 to 7.3 by axis.", "A limit is the Fermi level at which the first of these native defects costs nothing, and says nothing of whether a dopant dissolves or is shallow.", "The remaining notes are on the crystal's structure and ground state.", "The gap in r²SCAN is typically 20 to 30% too narrow, by our tests."], "caution": "Some of these results are doubtful; see the notes after them.", "structure": {"cell": {"a": 8.794, "b": 9.954, "c": 9.372, "beta": 90.32}, "sites": [["Ba", "4e", 0.2499, 0.0879, 0.1087], ["Ga", "4e", 0.0712, 0.6919, 0.0615], ["Ga", "4e", 0.4328, 0.0798, 0.7288], ["Ge", "4e", 0.0628, 0.0835, 0.7355], ["Ge", "4e", 0.4386, 0.6961, 0.065], ["O", "4e", 0.006, 0.0771, 0.3027], ["O", "4e", 0.0587, 0.6336, 0.6257], ["O", "4e", 0.0629, 0.1916, 0.5898], ["O", "4e", 0.2447, 0.0879, 0.8137], ["O", "4e", 0.2609, 0.6433, 0.0065], ["O", "4e", 0.4297, 0.1906, 0.5746], ["O", "4e", 0.4411, 0.6363, 0.624], ["O", "4e", 0.4928, 0.0896, 0.2992]], "relaxed_in": "r²SCAN", "starting_structure": "a measured one from the Crystallography Open Database"}, "values": {"host_band_gap_eV": 5.32, "p_type_limit_above_valence_band_eV": 2.4, "n_type_limit_below_conduction_band_eV": 0.47, "growth_for_these_limits": "the best for each doping", "are_only_lower_bounds": true}, "ground_state": {"method": "r²SCAN", "program": "our DFT code", "energy_above_hull_meV_per_atom": 0, "magnetic_order": "none"}, "notes_on_the_results": {"notes": ["Aligned by the mean electrostatic potential, HSE06's valence-band top lies 0.83 eV below r²SCAN's, and its conduction-band bottom 0.38 eV above r²SCAN's, whose gap is 4.11 eV with the supercell's settings. The chemical potentials are bounded by the crystal's competing phases, calculated in our DFT code with r²SCAN at 0 K, and by O₂ at 1000 K and 1 bar, with free energies from CODATA and the NIST-JANAF tables. Any lower form of its own formula is ignored.", "p-type limit: 2.40 eV, counted from the valence-band top into the gap. With the Fermi level there, Ge on Ga (+) costs nothing. This is in the growth that favours p-type doping most, with chemical potentials, counted from the elements at 0 K, of −5.90 eV for Ba, −3.57 eV for Ga, −3.47 eV for Ge and −1.10 eV for O, in equilibrium with O₂ gas at 1000 K and 1 bar, solid Ga₂O₃ from the Materials Project and solid Ba₃Ga₁₀GeO₂₀ (structure by analogy). The limit depends on how stable solid Ba₃Ga₁₀GeO₂₀ really is, for which only a predicted structure was used.", "In that growth, with the Fermi level at the valence-band top, the formation energies, in the order in which the donors would pin it, are −2.40 eV for Ge on Ga (+), −3.52 eV for interstitial Ba (2+), −4.50 eV for interstitial Ga (3+), −4.57 eV for Ba on O (4+), −2.10 eV for the O vacancy (2+), −3.50 eV for interstitial Ge (4+), −4.05 eV for Ga on O (5+), −2.38 eV for Ba on O (3+, spin 1/2), −3.14 eV for the GeO₄ vacancy (4+), −1.51 eV for interstitial Ga (2+, spin 1/2), −2.20 eV for interstitial Ge (3+, spin 1/2), −1.37 eV for interstitial Ge (2+), −1.80 eV for Ga on O (3+), −1.88 eV for Ga on O (4+, spin 1/2), −1.81 eV for Ge on O (4+), −2.42 eV for Ge on O (6+), −1.82 eV for Ge on O (5+, spin 1/2), −0.63 eV for Ba on O (2+), −0.51 eV for the GeO₄ vacancy (3+, spin 1/2), 0.92 eV for Ge on O (3+, spin 1/2), 1.26 eV for Ga on O (2+, spin 1/2), 1.56 eV for Ge on O (2+), 2.05 eV for Ge on Ba (2+), 1.06 eV for interstitial Ga (+), 4.69 eV for O on Ga (3+), 1.80 eV for Ga on Ba (+), 4.56 eV for O on Ga (2+, spin 1/2), 5.24 eV for O on Ge (2+), 3.34 eV for Ge on Ba (+, spin 1/2), 3.55 eV for Ga on O (+), 5.59 eV for O on Ga (+, spin 1), 6.15 eV for O on Ge (+, spin 1/2) and 6.41 eV for O on Ba (+, spin 1/2). Where a defect costs more at a greater charge, by these energies it never takes that charge with the Fermi level in the gap. For a lower form of the GeO₄ vacancy (4+) and a lower form of Ge on O (6+) there is only a rough estimate from PBEsol, by which each would pin the Fermi level later. Ge on Ga (+) has 4 O at 1.77 Å, where Ga had 4 O at 1.81 to 1.84 Å.", "n-type limit: 0.47 eV, counted from the conduction-band bottom into the gap. With the Fermi level there, Ga on Ge (−) costs nothing. This is in the growth that favours n-type doping most, with chemical potentials, counted from the elements at 0 K, of −4.08 eV for Ba, −1.11 eV for Ga, 0.00 eV for Ge and −2.81 eV for O, in equilibrium with elemental Ge, solid BaGe₄O₉ from the Materials Project and solid BaGeO₃ from OQMD. The limit depends on how stable solid BaGeO₃ really is, for which only a predicted structure was used.", "In that growth, with the Fermi level at the conduction-band bottom, the formation energies, in the order in which the acceptors would pin it, are −0.47 eV for Ga on Ge (−), 0.10 eV for interstitial O (2−), 0.50 eV for the Ba vacancy (2−), 0.94 eV for the Ga vacancy (3−), 1.29 eV for Ge on O (2−), 3.40 eV for O on Ga (5−), 3.23 eV for the Ge vacancy (4−), 4.78 eV for O on Ga (4−, spin 1/2), 4.09 eV for the Ge vacancy (3−, spin 1/2), 4.24 eV for O on Ga (3−), 1.49 eV for Ge on O (−, spin 1/2), 3.05 eV for the Ga vacancy (2−, spin 1/2), 6.31 eV for O on Ge (4−), 3.19 eV for Ga on O (2−, spin 1/2), 1.82 eV for Ga on Ba (−), 1.97 eV for interstitial O (−, spin 1/2), 2.28 eV for Ge on Ga (−), 4.84 eV for O on Ba (2−), 7.39 eV for O on Ge (3−, spin 1/2), 5.81 eV for O on Ga (2−, spin 1/2), 2.93 eV for Ga on O (−), 8.05 eV for O on Ge (2−), 4.11 eV for the Ba vacancy (−, spin 1/2), 7.66 eV for O on Ba (−, spin 1/2), 8.12 eV for O on Ga (−) and 10.50 eV for O on Ge (−, spin 1/2). Where a defect costs more at a greater charge, by these energies it never takes that charge with the Fermi level in the gap. For O on Ba (4−) there is only a rough estimate from PBEsol, by which it would pin the Fermi level later. Ga on Ge (−) has 4 O at 1.83 to 1.86 Å, where Ge had 4 O at 1.75 Å.", "HSE06 often falls short in a gap this wide. DD-RSH-CAM, a hybrid whose exact exchange follows the crystal's screening in r²SCAN, puts the band edges 7.8 eV apart, by our DFT code and without spin–orbit coupling. In oxides that is often 0.5 eV or more too wide. With its edges in place of HSE06's, the same defects would give a p-type limit of 4.16 eV and an n-type limit of 1.19 eV. That can't be trusted across so large a difference, but the limits from HSE06 are probably too hopeful.", "O on Ba (2+), O on Ge (4+), O on Ge (3+) and Ga on Ba (2+) are left out, since each doesn't hold that charge here, and takes electrons from the valence band or from distant atoms. O on Ge (6−), O on Ge (5−), Ba on O (2−), Ba on O (−), Ga on O (3−), Ga on Ge (3−), Ga on Ge (2−), Ge on O (4−) and Ge on O (3−) are left out, since each doesn't hold that charge here, and gives electrons to the conduction band or to distant atoms. Whether a defect holds a charge was tested only in PBEsol or r²SCAN, so a state that is left out might be held with the Fermi level between r²SCAN's band edge and HSE06's. One of the runs for O on Ge (2+) gave no usable energy, so a cheaper form may have been missed. A hole or an electron in a wide orbital that is made of a band's own states is taken to move with that band's edge from r²SCAN to HSE06. The formation energies above include that change, which is 0.76 eV for Ge on Ga (−).", "The remaining notes are on the crystal's structure and ground state.", "An estimate puts this formula's other structure higher. It rests on a stored DFT result in our DFT code's r²SCAN+rVV10, shifted by a fit to the scale of our DFT code's r²SCAN. Only the shift depends on a structure that a learned potential relaxed."]}, "run_times": {"this_property": ["Our DFT code, r²SCAN single point (52 atoms, 16 k-points): 18 s on 16 vCPUs (AMD EPYC).", "Our DFT code, HSE06 single point with band energies (52 atoms, 8 k-points, bands at 1 k-point): 3.6 min on 32 vCPUs (AMD EPYC).", "Our DFT code, r²SCAN single point with band energies (52 atoms, 24 k-points, bands at 4 k-points): 23 s on 16 vCPUs (AMD EPYC).", "Our DFT code, r²SCAN DFPT Γ-point phonons, permittivity and Born charges with their ground state (52 atoms, 16 k-points, further k-points of its own for the field's response): 4.8 min on 16 vCPUs (AMD EPYC).", "pydefect, finite-size charge corrections, 249 runs: 2 to 4 s each on 4 vCPUs, summing to 10 min.", "Our DFT code, r²SCAN DFPT permittivity and Born charges with their ground state (52 atoms, 16 k-points, further k-points of its own for the field's response): 69 s on 16 vCPUs (AMD EPYC).", "Our DFT code, RPA@r²SCAN dielectric matrix at one q-point with its ground state (52 atoms, 1 k-point, 3,422 empty bands, 100 eV screening cutoff): 4.3 min on 16 vCPUs (AMD EPYC).", "Our DFT code, DD-RSH-CAM single point (52 atoms, 8 k-points): 4.7 min on 32 vCPUs (AMD EPYC).", "Our DFT code, DD-RSH-CAM's screened stand-in single point with band energies (52 atoms, 8 k-points, bands at 1 k-point): 4.8 min on 32 vCPUs (AMD EPYC).", "Its runs, timed or not, include those on the perfect crystal, and any on an element, but not those behind its hull of competing phases."]}}